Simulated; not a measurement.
{"property": "binding of a point defect to a dislocation", "host": "AlP", "host_structure": "zinc-blende", "dislocation": "30° Shockley partial", "burgers_vector": "1/6⟨112⟩, 2.24 Å long", "line": "⟨110⟩", "glide_plane": "{111}", "core": "Al core", "form": "glide set, with its core atoms paired along the line", "defect": "N in place of P", "series": ["Substitutes for P, and its vacancy, at the 30° Shockley partial (Al core) in AlP, by defect", "N in place of P at the dislocations of AlP, by dislocation"], "definition": "The defect's energy in the perfect crystal less that at its best place found at the core, each over the same cell without it, so that a positive value means attraction. The defect is defined by the atoms added and removed, and may take any shape. The main value has the Fermi level 55% of the way up each method's own gap, which is about as near to the middle as the clean cores stay neutral in HSE06, and on each side the charge that HSE06 makes stable there, among those found. The cores' own bands keep their filling.", "cell": "A periodic cell of 576 atoms, 15.5 Å long along the line, has two straight dislocations of opposite sign, joined by a ribbon of intrinsic stacking fault. Each lies 19 Å from the nearest other, and the cell was strained to cancel its mean stress, except along the line. The two cores are chemically unlike, and can carry opposite charges, which shifts each one's electrostatic potential. One dislocation takes the defect.", "method": "Plane-wave PAW DFT in our DFT code, at 0 K, with no vibrations or spin–orbit coupling. Every run has a cutoff of 330 eV (the middle of its fade, and below the program's default for many elements) and Gaussian smearing of 0.01 eV. r²SCAN relaxed the structures, at its own lattice. The values in HSE06 and a dielectric-dependent r²SCAN hybrid (13.6% exact exchange, which is 1/ε∞ in r²SCAN) are single points on those. Each supercell's energy follows our DFT code's search for lower electronic states, magnetic ones included. The reference is a perfect supercell of 576 atoms with the same length along the line. Forces are under 0.02 eV/Å, at the k-point (¼, ¼, ¼). Charged cells have Kumagai and Oba's correction, with r²SCAN's static permittivity (a mean of 9.5), and the two cells are aligned by the potential at the atoms farthest from the cores. A charge counts only where our own test finds its carriers bound to the defect, and not spread through the cell or along a core. A carrier that only a hybrid's own relaxation would trap is missed.", "search": "At the core the learned potential PET-MAD made 68 relaxations, from unlike sites and from random leaps. At each charge of the main search another learned potential relaxed 48 starts. DFT relaxed 26 structures: the lowest of those and some sites picked for their strain or bonding, and at other charges its own lowest and some with a bond opened. The perfect crystal was searched likewise, with 3 in DFT.", "known_errors": "This kind of calculation missed its small check against measurements. In Si, r²SCAN binds neutral O 44% and neutral B 90% more strongly than measured, and neutral Au 53% more weakly, though measurements average over sites. A weaker check of sites, mostly against images of nitride alloys, passed with 9 of 10: in eight cases in GaN, AlN and diamond (four from one experiment) r²SCAN puts the solute on the observed side of the core, as its size alone would, and in GaN it picks the dislocation that gathers more Al, but not the one that gathers more Mg. Binding energies in other hosts, and the charge levels, are unchecked. In 15 repeats, a cell with 1.8 times the atoms changed r²SCAN's binding by 0.025 eV (3%) on average, and by up to 0.08 eV (20%) for a charged dopant in GaAs. In 5, a longer line changed it by 0.016 eV (1%) on average. In 29 random cases, two searches from different seeds, one twice as wide and neither with exchanges of atoms, gave main values within 0.05 eV in 25. For a vacancy and an interstitial in SiC they differed by 0.6 and 0.7 eV (19 and 66%). In 6 cases the energy at some charge differed by over 0.1 eV, so the other charges and the levels are less sure. On 67 bindings in 14 semiconductors, r²SCAN in VASP differed by 0.024 eV (2%) on average, and at most by 0.18 eV (43%), for Cu in InP. That leaves out five in which VASP ended in another spin state, and those in which it gave no value. In 58 tests of r²SCAN, PBEsol and RPBE on small cells, these settings gave forces within 0.5% of those at 600 eV with the default cores.", "doubts": ["Some of these results are doubtful; see the notes after them."], "charge": {"at_the_core": 0, "in_the_perfect_crystal": 0}, "binding_energy_eV": {"r²SCAN": 0.63, "HSE06": 0.64, "dielectric-dependent r²SCAN hybrid": 0.65}, "by_charge": {"+3": {"r²SCAN at the core": "4 Al at 1.94–2.02 Å, 1.0 μB, but not stable while the clean core is neutral, so the core itself may hold these carriers", "r²SCAN in the perfect crystal": "not calculated"}, "+2": {"r²SCAN at the core": "4 Al at 1.94–2.01 Å, 0.0 μB, but not stable while the clean core is neutral, so the core itself may hold these carriers", "r²SCAN in the perfect crystal": "leaves holes in a band"}, "+1": {"r²SCAN at the core": "4 Al at 1.94–2.01 Å, 1.0 μB, but not stable while the clean core is neutral, so the core itself may hold these carriers", "r²SCAN in the perfect crystal": "not calculated"}, "0": {"r²SCAN at the core": "4 Al at 1.94–2.00 Å, 0.0 μB", "r²SCAN in the perfect crystal": "4 Al at 2.01 Å, 0.0 μB", "binding_eV": {"r²SCAN": 0.63, "HSE06": 0.64}}, "−2": {"r²SCAN at the core": "changes the other dislocation's bonds, probably by passing carriers to it", "r²SCAN in the perfect crystal": "leaves electrons in a band"}}, "charge_levels": {"about": "Transitions between the charges that count, in eV above the perfect crystal's valence edge, so with no shallow, hydrogen-like ones. HSE06 has only the charges that r²SCAN makes stable, or nearly so, in or near its gap, at the core or in the crystal. The core's are given only within the window in which the clean core stays neutral, as judged by the clean array's bands and by opening a bond to trap two carriers. Here it's narrowed by a deeper trap, which separate runs found by relaxing a guest's charged form without the guest.", "r²SCAN": {"crystal's_gap": 1.92, "in_the_perfect_crystal": "none found", "window": [1.04, 1.85], "at_the_core": "none found", "binding_eV_with_the_Fermi_level_at_the_window's_ends": [0.64, 0.63]}, "HSE06": {"crystal's_gap": 2.28, "in_the_perfect_crystal": "none found", "window": [1.26, 2.28], "at_the_core": "none found", "binding_eV_with_the_Fermi_level_at_the_window's_ends": [0.64, 0.64]}}, "by_place": {"about": "r²SCAN's binding at each unlike place that it relaxed, with the charge 0 there and in the perfect crystal.", "columns": ["x from the core's middle (Å)", "y", "the clean site's volume (% over the crystal's)", "nearest atoms", "binding (eV)"], "rows": [[0.1, 2.9, -1.4, "4 Al at 1.94–2.00 Å", 0.63], [0.1, 2.9, -0.7, "4 Al at 1.95–2.00 Å", 0.59], [-2.0, -0.5, -1.2, "4 Al at 1.98–2.00 Å", 0.39], [-1.0, 6.0, -2.1, "4 Al at 1.98–2.00 Å", 0.37], [8.5, -10.0, 0.0, "4 Al at 2.01–2.02 Å", -0.01, "between the dislocations"], [-1.9, -0.4, 7.1, "4 Al at 1.98–2.05 Å", -0.15], [2.1, -0.4, 8.0, "4 Al at 1.99–2.05 Å", -0.3], [-0.4, -3.6, 4.2, "4 Al at 1.98–2.13 Å", -0.67]]}, "structures_in_r²SCAN": {"about": "Of the main states. Atoms are given in Å from the guest, with z along the line, and at the core y normal to {111}. The crystal's nearest neighbours are 2.37 Å apart. A Löwdin charge depends on its basis, and suits only a comparison of the two places.", "clean_core": {"period_ang": 7.75, "in_7.75_ang_of_line": {"rings_of_3_4_5_or_7_atoms": {"5": 3}, "atoms_without_their_four_usual_neighbours": {"Al bonded to 1 Al and 3 P": 2}}, "shortest_and_longest_bonds_ang": {"Al–P": [2.32, 2.46], "Al–Al": [2.59, 2.59]}, "least_and_greatest_bond_angle_deg": [87, 127]}, "at_the_core": {"ang_from_the_core's_middle": 2.9, "side": "the extra half-plane's (compressed)", "clean_site's_Voronoi_volume_percent_over_the_crystal's": -1.4, "clean_site's_neighbours": {"Al": 4}, "nearest_atoms": "4 Al at 1.94–2.00 Å", "ang_off_its_site": 0.05, "host_atoms_that_moved_over_0.3_bonds": 0, "Lowdin_charge_e": -0.96, "moment_added_to_the_cell_muB": 0.0, "atoms": ["N 0.00 0.00 0.00", "Al -0.92 0.56 -1.62", "Al 1.87 0.56 -0.15", "Al -0.03 -1.94 0.48", "Al -0.89 0.59 1.69", "P 3.17 -0.19 1.68", "P -3.17 -0.18 -1.73", "P -1.08 2.94 -1.90", "P 2.19 2.94 -0.14", "P -1.08 2.96 1.88", "P 1.82 -3.23 -0.44", "P 0.02 -0.08 -3.75", "P -3.15 -0.19 2.04", "Al 0.01 -2.20 3.10", "P 3.19 -0.16 -2.07", "P 0.02 0.03 3.82", "P -2.00 -3.28 0.23"]}, "in_the_perfect_crystal": {"nearest_atoms": "4 Al at 2.01 Å", "ang_off_its_site": 0.0, "host_atoms_that_moved_over_0.3_bonds": 0, "Lowdin_charge_e": -0.94, "moment_added_to_the_cell_muB": 0.0, "relaxation_volume_from_the_cell's_pressure_ang3": -27.2, "atoms": ["N 0.00 0.00 0.00", "Al 0.00 -2.01 0.00", "Al 1.89 0.67 0.00", "Al -0.95 0.67 1.64", "Al -0.95 0.67 -1.65", "P 1.08 -3.07 1.88", "P 3.25 0.00 -1.88", "P 1.08 -3.07 -1.88", "P 3.25 0.00 1.88", "P -1.09 3.06 1.88", "P 2.17 3.07 0.00", "P -1.09 3.06 -1.89", "P -3.25 0.00 1.88", "P -2.17 -3.07 0.00", "P -3.25 0.00 -1.89", "P -0.01 0.00 3.77", "P -0.01 0.00 -3.77"]}}, "notes_on_the_results": {"doubts": ["In HSE06 the clean cell would itself take up charge at that Fermi level, so the neutral line isn't the true reference there."]}, "run_times": ["r²SCAN relaxation of the host alone in the dipole's cell, with a search for lower electronic states, in our DFT code (576 atoms): 26 s on one H100.", "a search of a defect's sites and shapes, with the learned potential PET-MAD, 2 runs (576 atoms): 194 to 344 s each on 16 vCPUs (AMD EPYC 9755).", "r²SCAN relaxation of the defect in the dipole's cell, with a search for lower electronic states, in our DFT code, 26 runs (576 atoms): 27 to 66 s each on one H100.", "relaxations with a learned potential, and not DFT, 8 runs (576 atoms): 4 to 10 s each on one shared H100.", "r²SCAN relaxation of the host after the guest has left, in the dipole's cell, with a search for lower electronic states, in our DFT code, 4 runs (576 atoms): 26 to 37 s each on one H100.", "HSE06 single point of the defect in the dipole's cell, with a search for lower electronic states, in our DFT code, 5 runs (576 atoms): 47 to 55 s each on one H100.", "HSE06 single point of the host alone in the dipole's cell, with a search for lower electronic states, in our DFT code (576 atoms): 45 s on one H100.", "r²SCAN relaxation of carriers that the clean core traps, in the dipole's cell, with a search for lower electronic states, in our DFT code, 2 runs (576 atoms): 24 to 43 s each on one H100.", "HSE06 single point of carriers that the clean core traps, in the dipole's cell, with a search for lower electronic states, in our DFT code (576 atoms): 45 s on one H100.", "dielectric-dependent r²SCAN hybrid single point of the defect in the dipole's cell, with a search for lower electronic states, in our DFT code (576 atoms): 67 s on one H100.", "dielectric-dependent r²SCAN hybrid single point of the host alone in the dipole's cell, with a search for lower electronic states, in our DFT code (576 atoms): 65 s on one H100.", "r²SCAN relaxation of the host alone in the perfect supercell, with a search for lower electronic states, in our DFT code (576 atoms): 24 s on one H100.", "r²SCAN relaxation of the defect in the perfect supercell, with a search for lower electronic states, in our DFT code, 3 runs (576 atoms): 30 to 37 s each on one H100.", "HSE06 single point of the defect in the perfect supercell, with a search for lower electronic states, in our DFT code (576 atoms): 49 s on one H100.", "HSE06 single point of the host alone in the perfect supercell, with a search for lower electronic states, in our DFT code (576 atoms): 44 s on one H100.", "dielectric-dependent r²SCAN hybrid single point of the defect in the perfect supercell, with a search for lower electronic states, in our DFT code (576 atoms): 68 s on one H100.", "dielectric-dependent r²SCAN hybrid single point of the host alone in the perfect supercell, with a search for lower electronic states, in our DFT code (576 atoms): 68 s on one H100."]}